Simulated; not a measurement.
{"formula": "Hf3Pt3Zn2", "space_group": "P6_3/mcm", "property": "optical response and colour of a metal", "method": {"name": "r²SCAN", "program": "dft", "known_error": "In our tests on 21 metals, its reflectance near 633 nm missed the measured one by 4 percentage points in the median, but by 19 to 28 in copper, TiN and AuAl₂, and in an earlier test by 38 in VN."}, "notes": ["The spectrum is that of independent particles, without local fields or spin–orbit coupling. The free electrons' damping isn't calculated, but taken as 0.1 eV. The transitions between bands are smeared by 0.1 eV, and their lifetimes, which would smooth peaks and dips, are left out.", "A reflectance is a flat surface's at normal incidence, and the colour is that of its mirror reflection in daylight. They and ε are means over polarisations. The film is free-standing and has that mean ε, and the sunlight is AM1.5G. The sphere is far smaller than the wavelength, and a value for a range is a mean over photon energy. The dip is the lowest clear local minimum from 390 to 750 nm, and its place is only rough.", "The lowest plasmon is taken as the first energy at which ε₁ rises through zero with an ε₂ under 2, or under 5 if that zero is sharp. The strongest peak of energy loss can lie far higher. Over 8 eV ε₁ often grazes zero, so the plasmon can be many eV wide, and another zero could have counted. Its energy hasn't been tested against measurement."], "values": {"unscreened_plasma_energy_of_free_electrons_eV": 3.56, "least_unscreened_plasma_energy_over_polarisations_eV": 3.39, "polarisation_of_plasmon_and_onset": "along c", "lowest_plasmon_eV": 15.34, "interband_onset_eV": null, "reflectance_percent": {"450 nm": 53, "550 nm": 56, "633 nm": 57, "650 nm": 58}, "permittivity_at_633_nm": {"ε1": -2.1, "ε2": 23}, "dip_in_reflectance": {"wavelength_nm": 390, "reflectance_percent": 42}, "interband_ε2": {"0.5 eV": 52, "0.75 eV": 35, "1 eV": 37, "1.25 eV": 34, "1.5 eV": 27, "2 eV": 22, "3 eV": 11, "5 eV": 10}, "plasmonic_quality_−ε1/ε2_at_633_nm": 0.09, "colour_CIELAB": {"L*": 79, "a*": 0, "b*": 4, "C*": 4}, "sunlight_absorbed_by_an_opaque_piece_percent": 42, "daylight_through_a_10_nm_film_percent": 22, "width_of_hyperbolic_range_eV": 0.0, "absorption_of_a_small_sphere_in_water_um2_per_um3": {"400 to 700 nm": 16, "700 to 1350 nm": 4.3}, "mean_interband_ε2_from_800_to_2500_nm": 37}, "structure": {"cell": {"a": 7.876, "c": 5.208}, "sites": [["Hf", "6g", 0.2544, 0, 0.25], ["Pt", "6g", 0.6081, 0, 0.25], ["Zn", "4d", "1/3", "2/3", 0]], "relaxed_in": "r²SCAN", "starting_structure": "a calculated one from the Alexandria database"}, "ground_state": {"method": "r²SCAN", "program": "dft", "energy_above_hull_meV_per_atom": 62, "magnetic_order": "none"}, "notes_on_the_results": {"notes": ["The free electrons' plasma energy is 3.56 eV (3.4 across c and 3.9 along c). The plasmon is given for light polarised along c, where the crystal conducts best. That polarisation's ε₁ first rises through zero at 0.74 eV, but with an ε₂ of 19 that is too damped to count as a plasmon. The lowest zero that is sharp, or has little loss, is the plasmon at 15.34 eV.", "Up to 8 eV, the mean ε₂ of the transitions between bands has a local peak of 12 at 5.2 eV. For light polarised along c, the ε₂ of the transitions between bands is already over 1 at 0.3 eV, the lowest energy that is looked at, so no onset is given. A clear window, in which it stays under 1 just above the plasmon, is looked for only where the plasmon lies under 5 eV.", "Between 0.5 and 5 eV, a small sphere of it in water absorbs with its most prominent peak at 3.96 eV, where its cross-section for each volume is 44 μm² per μm³ and ε is −1.1 + 8.8i for the polarisation that absorbs most. The sphere's plasmon needs ε₁ near −3.5 and a small ε₂.", "From 1.10 eV to 1.54 eV, ε₁ is negative for one polarisation and positive for another, and that is the widest of several such stretches. But to count as hyperbolic it has to be larger in size than ε₂ in both, and no such range is 0.05 eV wide. Within that stretch it comes nearest at 1.28 eV, where ε is −7.8 + 34i across c and 12 + 29i along c."]}, "run_times": {"this_property": ["r²SCAN single point with independent-particle optics (16 atoms, 324 k-points, 301 bands, k·p interpolation between the k-points): 5.2 min on 4 vCPUs (Intel Xeon)."]}}